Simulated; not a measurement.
{"formula": "Mg4Rh2SnGe", "space_group": "P-6m2", "property": "electric field gradients and quadrupole couplings", "method": {"name": "r²SCAN", "program": "dft", "known_error": "In our tests on 74 crystals, 83 quadrupole couplings of various elements lay typically 10% from the measured ones, and within 25% four times in five, though small ones can be far off."}, "notes": ["The gradients are for atoms at rest. Vzz is the tensor's principal value of largest size. A coupling is the size of eQVzz/h, for the isotope's tabulated quadrupole moment Q (Stone, IAEA, INDC(NDS)-0833, 2021). A site's number counts its element's sites in the structure's order.", "Spin–orbit coupling is left out, which can move the gradients at and beside Sn. In our tests it moved some heavy elements' by next to nothing, and Bi's in Bi₂Se₃ by over half."], "caution": "Some of these results are doubtful; see the notes after them.", "structure": {"cell": {"a": 4.41, "c": 8.693}, "sites": [["Mg", "2g", 0, 0, 0.3336], ["Mg", "2h", "1/3", "2/3", 0.1739], ["Rh", "1a", 0, 0, 0], ["Rh", "1d", "1/3", "2/3", 0.5], ["Sn", "1e", "2/3", "1/3", 0], ["Ge", "1f", "2/3", "1/3", 0.5]], "relaxed_in": "r²SCAN", "starting_structure": "a calculated one from the Open Quantum Materials Database"}, "values": {"sites": {"Mg1": {"Vzz_1e21_V_per_m2": -0.4, "asymmetry": 0.0, "Vzz_axis": "along c (along its bonds to Mg and Rh)", "isotope": "25Mg", "quadrupole_coupling_size_MHz": 1.94, "highest_NQR_line_MHz": 0.583}, "Mg2": {"Vzz_1e21_V_per_m2": -0.6, "asymmetry": 0.0, "Vzz_axis": "along c (along its bonds to Mg and Rh)", "isotope": "25Mg", "quadrupole_coupling_size_MHz": 2.88, "highest_NQR_line_MHz": 0.865}, "Rh1": {"Vzz_1e21_V_per_m2": -1.71, "asymmetry": 0.0}, "Rh2": {"Vzz_1e21_V_per_m2": -2.26, "asymmetry": 0.0}, "Sn": {"Vzz_1e21_V_per_m2": 28.6, "asymmetry": 0.0}, "Ge": {"Vzz_1e21_V_per_m2": 15.0, "asymmetry": 0.0, "isotope": "73Ge", "quadrupole_coupling_size_MHz": 71.0, "highest_NQR_line_MHz": 11.8}}}, "ground_state": {"method": "r²SCAN", "program": "dft", "energy_above_hull_meV_per_atom": 28, "magnetic_order": "none"}, "notes_on_the_results": {"notes": ["At Rh1, Rh2, Sn and Ge, a coarser mesh of k-points may change the gradient by up to a quarter, or by 0.04 × 10²¹ V/m² where it is small."]}, "run_times": {"this_property": ["r²SCAN single point with electric field gradients (8 atoms, 3,610 k-points): 18 s on 16 vCPUs (AMD EPYC).", "r²SCAN single point with electric field gradients (8 atoms, 1,800 k-points): 34 s on 4 vCPUs (AMD EPYC).", "Together these used 7.1 vCPU-minutes."]}}